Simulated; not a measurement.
{"formula": "SnSb2Se5", "space_group": "P1", "property": "second-order optical susceptibility", "method": {"name": "r²SCAN perturbation theory to third order, for the electrons at low frequency with the ions held, on the structure from r²SCAN+rVV10", "program": "The DFT code, with our own scripts for the figures over directions", "known_error": "In our tests on 17 crystals with gaps over 1.5 eV in r²SCAN, a main entry was typically 15% from the one measured with infrared light and at worst 3 times it, in NaNO₂, and small entries were far rougher."}, "notes": ["The response has local fields but no excitons, and keeps r²SCAN's own gap, which is about 1.6 eV on its k-mesh, though a mesh can miss the band edges.", "d is half of χ⁽²⁾, in Voigt's notation with x along a and y in the plane of a and b. Symmetry, and Kleinman's at low frequency, gives the entries that aren't listed, and all change sign in the inverted crystal.", "A powder's d is Kurtz and Perry's root mean square over orientations, which ignores phase matching. The largest d is a size, without its sign.", "Where a cation has a lone pair, as Pb, Bi and Sn can, r²SCAN can greatly overstate the polar distortion, as it did in PbTiO₃ and Sn₂P₂S₆.", "The values leave out spin–orbit coupling.", "The remaining notes are on the crystal's structure and ground state.", "The gap in r²SCAN+rVV10 is typically 20 to 30% too narrow, by our tests."], "structure": {"cell": {"a": 6.834, "b": 6.534, "c": 7.131, "alpha": 118.77, "beta": 90.09, "gamma": 105.48}, "sites": [["Sn", "1a", 0, 0, 0], ["Sb", "1a", 0.1141, 0.8046, 0.3831], ["Sb", "1a", 0.4956, 0.9847, 0.8125], ["Se", "1a", 0.3415, 0.2327, 0.6982], ["Se", "1a", 0.3703, 0.1663, 0.1869], ["Se", "1a", 0.8129, 0.9282, 0.2848], ["Se", "1a", 0.8602, 0.2983, 0.9513], ["Se", "1a", 0.9429, 0.621, 0.6249]], "relaxed_in": "r²SCAN+rVV10", "starting_structure": "a calculated one from the Alexandria database"}, "values": {"powder_d_pm_per_V": 26.2, "largest_d_with_pump_and_harmonic_polarised_alike_pm_per_V": 45.8, "light_polarised_for_that_d": "at θ = 38° from z and φ = 103° from x", "d_pm_per_V": {"d32": -22.7, "d33": -20.3, "d13": 13.8, "d11": 13.7, "d23": -13.4, "d16": 10.5, "d31": -9.28, "d22": 4.35, "d14": -3.07, "d12": 0.64}, "refractive_indices_for_light_polarised": {"at θ = 61° from z and φ = 116° from x": 2.347, "at θ = 86° from z and φ = −152° from x": 2.626, "at θ = 29° from z and φ = −55° from x": 2.899}, "miller_ratio_pm_per_V": 0.125}, "ground_state": {"method": "r²SCAN+rVV10", "program": "dft", "energy_above_hull_meV_per_atom": 107, "magnetic_order": "none"}, "notes_on_the_results": {"notes": ["Miller's ratio is the powder's d over the cube of the mean linear susceptibility. The run bounds its own numerical error at 0.05 pm/V in an entry of d."]}, "run_times": {"this_property": ["r²SCAN DFPT Raman tensors and χ⁽²⁾ with their ground state (8 atoms, 4×4×4 k-mesh, 252-point k-mesh for the density and further k-points of its own for the field's response): 7.8 min on 16 vCPUs (AMD EPYC)."]}}